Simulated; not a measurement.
{"formula": "Sc4GeSiC", "space_group": "Cmcm", "property": "Bader charges", "method": {"name": "r²SCAN, with Bader's analysis of the density", "program": "our DFT code", "known_error": "In our tests on over 100 crystals, our DFT code's and VASP's mean charges of an element differed by 0.01 e in the median, and by about 0.3 e at most, in perchlorates, where our DFT code's match a calculation with all the electrons."}, "notes": ["A Bader charge is not an oxidation state: in a salt it's usually smaller, and in an alloy it also counts how the atoms share the space.", "Our own script averages the atoms' charges, and gives any maximum of the density on a bond between two like atoms of a non-metal or metalloid to those atoms.", "Electrons between the atoms, as in an electride, count as an atom's unless the density has a maximum there."], "structure": {"cell": {"a": 6.112, "b": 14.144, "c": 6.113}, "sites": [["Sc", "4c", 0, 0.0856, 0.25], ["Sc", "4c", 0, 0.4137, 0.25], ["Sc", "8d", 0.25, 0.25, 0], ["Ge", "4c", 0, 0.6105, 0.25], ["Si", "4c", 0, 0.8885, 0.25], ["C", "4c", 0, 0.2498, 0.25]], "relaxed_in": "r²SCAN", "starting_structure": "a calculated one from the Alexandria database"}, "values": {"mean_charges_e": {"Sc": 1.6, "Ge": -2.08, "Si": -2.13, "C": -2.2}, "mean_basin_volumes_Å3": {"Sc": 11.5, "Ge": 35.3, "Si": 35.5, "C": 15.5}}, "ground_state": {"method": "r²SCAN", "program": "our DFT code", "energy_above_hull_meV_per_atom": 26, "magnetic_order": "none"}, "run_times": {"this_property": ["Our DFT code, r²SCAN single point with Bader charges (14 atoms, 320 k-points): 12 s on 16 vCPUs (AMD EPYC)."]}}